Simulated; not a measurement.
{"material": "amorphous Cu₆₈N₃₂", "nominal_atomic_percent": {"Cu": 68.0, "N": 32.0}, "how_its_cells_were_made": "The learned potential PET-MAD-S 1.6 cooled 6 melts of about 100 atoms (starting temperature 1800 to 2300 K) at 40 to 50 K/ps, with its pressure corrected to DFT's, to 45% of their starting temperature, and then to 300 K in a few ps. VASP, in r²SCAN at one k-point, without spin, then relaxed each glass's atoms and volume at 0 K. Springs keep nitrogen atoms from pairing while a cell is hot, so a real melt might lose that nitrogen as gas. So fast a quench leaves more disorder than a real glass has, and the composition may really crystallise or unmix.", "cell": "Number 1 of 6. One cell's values scatter about the glass's.", "atoms_in_the_cell": {"Cu": 68, "N": 32}, "structure": {"method": "A learned potential's quench, relaxed in r²SCAN by VASP.", "cubic_cell_side_angstrom": 11.081, "positions_angstrom": {"Cu": [[7.92, 3.44, 9.46], [4.41, 3.5, 4.62], [10.81, 2.0, 10.31], [8.18, 3.31, 3.46], [2.34, 3.02, 6.53], [5.92, 4.36, 6.55], [5.97, 10.25, 10.82], [2.94, 7.97, 6.55], [0.98, 0.98, 6.27], [3.19, 1.88, 3.08], [0.04, 7.55, 5.42], [5.06, 2.93, 8.89], [3.92, 1.08, 10.63], [1.24, 0.6, 9.12], [1.69, 10.73, 3.56], [7.72, 0.23, 5.88], [2.82, 2.99, 0.74], [2.16, 10.42, 0.01], [1.0, 5.3, 5.35], [8.79, 6.68, 4.5], [7.78, 2.39, 7.27], [9.34, 8.73, 3.22], [9.72, 4.23, 0.19], [0.32, 6.87, 0.9], [3.1, 7.21, 10.43], [9.95, 2.56, 5.82], [7.67, 8.65, 5.79], [4.13, 10.86, 4.01], [4.98, 7.48, 8.4], [0.56, 8.74, 9.87], [10.09, 10.91, 7.37], [10.03, 7.7, 7.88], [10.55, 9.94, 5.04], [6.64, 5.22, 4.11], [4.98, 1.48, 6.01], [3.36, 0.36, 7.61], [6.89, 9.15, 8.41], [7.55, 8.39, 0.94], [6.3, 0.44, 8.68], [8.32, 10.89, 2.09], [4.59, 9.77, 1.77], [0.68, 4.07, 1.6], [9.8, 5.16, 6.31], [5.42, 6.83, 5.96], [9.82, 1.01, 3.88], [2.23, 8.59, 1.68], [3.33, 5.81, 5.1], [6.41, 9.9, 3.4], [8.4, 5.89, 1.78], [10.2, 4.74, 8.72], [3.89, 9.59, 9.31], [8.51, 6.25, 9.65], [6.46, 1.45, 3.67], [8.37, 0.89, 10.17], [9.21, 9.74, 9.29], [4.97, 9.77, 6.27], [10.28, 10.17, 0.43], [8.74, 2.14, 1.37], [0.98, 3.18, 3.95], [1.51, 9.62, 7.71], [10.28, 4.84, 3.3], [1.88, 3.01, 9.24], [2.45, 8.2, 4.12], [1.07, 1.18, 1.33], [3.88, 4.71, 10.21], [5.95, 5.24, 8.9], [6.18, 6.72, 10.86], [7.49, 6.7, 7.35]], "N": [[1.58, 7.91, 0.09], [3.45, 9.5, 7.47], [9.18, 6.03, 7.86], [10.45, 5.42, 1.46], [5.0, 1.37, 7.82], [10.78, 9.36, 8.28], [7.95, 6.76, 0.24], [6.54, 9.85, 1.56], [9.13, 9.28, 1.51], [0.21, 3.64, 9.56], [10.67, 4.07, 5.01], [1.85, 7.0, 5.41], [7.48, 10.4, 9.67], [1.97, 1.68, 7.74], [6.18, 8.16, 7.0], [9.44, 8.37, 5.06], [9.06, 1.21, 6.67], [3.6, 2.87, 10.11], [8.35, 5.16, 3.5], [1.74, 2.67, 2.24], [0.37, 0.43, 4.59], [6.48, 10.12, 5.21], [8.21, 1.48, 3.03], [2.5, 4.02, 5.01], [4.07, 10.34, 11.03], [5.1, 5.22, 5.08], [8.99, 2.56, 10.68], [0.48, 0.24, 10.87], [3.09, 9.56, 3.03], [4.65, 6.36, 9.88], [6.64, 3.66, 8.1], [4.68, 1.61, 4.17]]}}, "density": {"method": "The volume that VASP's r²SCAN gave after the learned potential's quench.", "known_error": "Against 31 measured amorphous metals it was 3% high on average, and its root-mean-square error in a change was 9%.", "g_per_cm3": 5.82}, "resistivity": {"method": "Calculated by the Kubo–Greenwood formula, in r²SCAN without spin, by our plane-wave PAW DFT code, at 500 eV on a shifted 3×3×3 mesh. The formula's delta function is broadened to a half-width of 0.1 eV at 1/e of its height. The conductivity is averaged over the axes. The structure is VASP's relaxed one, with no thermal motion, so the temperature enters only by the Fermi function. Spin–orbit coupling, localisation beyond the cell, and a real sample's impurities, voids and surfaces are left out.", "known_error": "It narrowly missed our bar on 93 measured amorphous metals with under 40% of Mn, Fe and Co. It was about 10% low on average, and the root-mean-square error of the logarithm was 26% (32% among films), against 53% for one constant. By a split made afterwards, the 71 that are based on transition metals give 21% against 28%, with 83% of clearly different pairs in the right order, where our bar is 85%. All ten that measure over 300 µΩ cm came out at 0.4 to 0.7 of that. Only one of the 93 held nitrogen, and none was a boride or phosphide of an early transition metal.", "at_300_k_microohm_cm": 479.0, "at_other_broadenings_microohm_cm": {"0.05 eV": 521.0, "0.2 eV": 422.0, "0.4 eV": 415.0}, "notes_on_the_results": {"cautions": ["The ten checked alloys that were calculated at over 200 µΩ cm came out at 0.5 to 1.4 of their measured values, and mostly too low."]}}, "density_of_states": {"method": "Our sums over the same levels, in r²SCAN without spin, by our plane-wave PAW DFT code, each broadened by exp(−x²/s²) with s = 0.15 eV, and counting both spins.", "known_error": "It wasn't checked against measurements. A measured Sommerfeld coefficient is larger than the bare one, by the electrons' coupling to vibrations and spins.", "at_the_fermi_level_per_ev_and_atom": 0.47}, "run_times": ["r²SCAN ground state and Kubo–Greenwood sums in our DFT code (100 atoms): 190 s on 16 vCPUs (AMD EPYC)."]}